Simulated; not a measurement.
{"material": "amorphous SiO₂/largely crystalline HfO₂ with an oxide layer of 75% Lu and 25% Sn", "family": "dipole layers between amorphous silica and largely crystalline hafnia", "design": {"dopant": "Sn", "codopant": "Lu", "share": 75}, "added_cations_1e14_per_cm2": {"Lu": 5.44, "Sn": 1.81}, "method": "Learned potentials made this structure. NEP89 quenched the two films, and PET-MAD relaxed them, and then, with every mass set to 25 u, melted the middle of the stack at 5000 K, held it at 3200 K for 4.5 ps, cooled it to 1400 K in 9 ps and then to 100 K, and relaxed it. r²SCAN at 500 eV (PAW, Γ point, dipole correction) then relaxed it for up to 12 steps, towards 0.12 eV/Å. Atoms tagged 0 stayed where the potentials put them, and those tagged 2 moved as one body. The undoped stacks' and crystalline oxides' values were calculated beforehand in the DFT code, with the same PAW files. A threshold shift is the vacuum step of a blank, which is the same stack with a layer of HfO₂, less this stack's.", "check_against_measurements": "This method missed its check: for six elements, differences between mean shifts were 0.32 V off, where 0.25 was allowed and predicting no change gives 0.44. That supports a large change's direction, and not its size. The other quantities are unchecked. No measured shift was compared for Lu. No measured shift was compared for Sn.", "limits": "There is no silicon channel, gate metal or fixed charge, and the layer was put at the interface by hand. The potentials have no explicit long-range electrostatics. PET-MAD's energies favour large dipoles more than r²SCAN's do, so it probably exaggerates differences between layers. The slab's free faces can set its gap. The melt's height is fixed by an assumed volume for each oxide, which the added thickness mostly repeats.", "note": "This is one small glass. Its step scatters from glass to glass by 0.6 to 1.2 V, depending on the layer, so only the mean of many is a prediction. A state's shares are as the DFT code divides it among the atoms, and another division would give other shares.", "zero_of_the_shifts": "The blank only adds HfO₂ to HfO₂, which should shift nothing, yet its vacuum step lies 0.26 ± 0.05 V from that of the stack with no layer, for an unknown cause. So the zero of these shifts is unsure by about that much, and those from the blank were mostly more negative than the measured ones.", "threshold_shift_of_all_cells_V": {"mean": -0.332, "standard_error": 0.072, "cells": 120, "mean_from_the_stack_with_no_layer": -0.061}, "r2SCAN": {"vacuum_step_hafnia_less_silica_eV": 0.843, "slab_gap_eV": 3.187, "highest_filled_state_shares": {"Si": 0.0, "O": 0.95, "Hf": 0.04, "Lu": 0.01, "Sn": 0.0}, "lowest_empty_state_shares": {"Si": 0.33, "O": 0.67, "Hf": 0.0, "Lu": 0.0, "Sn": 0.0}, "threshold_shift_V": -2.316, "largest_force_left_eV_per_angstrom": 0.095, "dopants": {"Lu": {"effective_coordination_number": 5.36, "oxygen_bond_angstrom": 2.206, "share_of_its_oxygens_on_Si": 0.35, "share_of_its_oxygens_on_Hf": 0.62}, "Sn": {"effective_coordination_number": 4.9, "oxygen_bond_angstrom": 2.04, "share_of_its_oxygens_on_Si": 0.1, "share_of_its_oxygens_on_Hf": 0.8}}, "Si_O_Si_bridges": 43, "oxygens_on_one_Si": 9, "O_O_bonds": 0}, "structure_from_the_learned_potentials": {"cell_angstrom": [10.5, 10.5, 29.0], "elements": "Si Si O O O O O Si O O Si O O O Si O O O Si O O Si Si O O O O Si O O O O Si O Si O Si O Si O O O O O Si O Si Si Si O O Si Si O O O O O O Si O O O O O Si O Si Si O Si O O O O Hf O Hf Hf Hf O O O O O O Hf Hf Hf O O O Hf Hf Hf O O O O O Hf O O O O Hf Hf O O Hf O Hf O O O Hf Hf O O O Hf Hf O O Hf O Hf Hf O Hf O Hf O O O O O O O O O O O O O O Lu O Sn Lu O O Lu O O O O O Lu Sn Lu O O O Lu", "tags": "000111010100000011001001000110110001111011011111100000000101101100010110222122122112112112122112112122221111222212121212121111222122111111112222111111111111111111111", "positions_angstrom": [[7.484, 8.54, 6.239], [7.099, 0.85, 6.227], [1.597, 6.34, 5.896], [5.261, 9.457, 11.872], [4.764, 5.568, 12.023], [7.97, 9.263, 11.349], [4.735, 9.194, 8.905], [0.43, 0.201, 13.448], [6.748, 2.186, 5.361], [10.29, 10.421, 11.968], [2.865, 2.581, 6.364], [6.34, 3.605, 7.471], [8.898, 7.745, 6.285], [1.711, 3.65, 5.927], [1.023, 4.974, 6.538], [5.766, 0.5, 7.127], [1.461, 7.521, 18.096], [10.207, 1.679, 13.876], [5.43, 6.338, 6.002], [4.28, 2.982, 5.724], [7.946, 3.15, 13.142], [6.027, 9.98, 8.377], [9.657, 0.68, 8.057], [9.9, 2.74, 11.519], [5.428, 6.012, 7.617], [2.886, 7.628, 7.853], [1.308, 4.886, 8.14], [4.378, 5.453, 13.674], [1.448, 6.335, 10.434], [9.919, 5.189, 6.346], [6.542, 0.181, 9.735], [4.252, 4.306, 17.713], [6.574, 5.019, 8.254], [10.076, 2.051, 8.852], [5.82, 3.424, 5.93], [1.549, 3.125, 10.122], [6.578, 10.168, 11.317], [3.384, 4.197, 13.882], [1.417, 7.874, 11.129], [6.456, 7.503, 5.572], [5.722, 3.148, 11.474], [9.937, 4.638, 9.755], [7.07, 8.876, 7.787], [2.058, 0.414, 13.411], [5.179, 4.534, 10.873], [6.357, 5.004, 9.841], [9.55, 2.978, 13.099], [6.53, 2.445, 12.729], [9.484, 9.548, 10.852], [3.097, 2.569, 7.963], [2.08, 8.963, 5.767], [1.762, 10.338, 6.598], [2.645, 7.499, 6.248], [8.332, 1.097, 7.247], [2.472, 10.2, 8.041], [7.482, 9.965, 5.427], [10.321, 6.966, 8.297], [2.448, 8.741, 10.196], [4.007, 6.961, 5.559], [0.432, 5.839, 9.31], [1.924, 2.265, 15.914], [2.395, 1.121, 5.843], [9.498, 10.151, 9.315], [3.877, 4.299, 9.83], [0.201, 0.15, 6.927], [9.241, 6.435, 7.176], [7.943, 5.784, 7.867], [10.403, 3.082, 10.058], [3.154, 8.936, 8.775], [10.342, 8.174, 10.804], [2.654, 3.621, 9.108], [5.884, 4.93, 5.274], [5.579, 4.066, 21.709], [5.581, 7.567, 21.702], [8.106, 0.573, 21.903], [0.102, 7.615, 19.514], [8.103, 7.571, 21.9], [4.322, 0.567, 23.286], [5.231, 0.522, 19.624], [9.572, 4.069, 23.298], [2.852, 7.564, 21.893], [9.493, 2.494, 19.497], [4.144, 9.291, 19.773], [0.332, 0.58, 21.705], [9.683, 3.269, 16.781], [4.203, 5.735, 19.839], [4.324, 4.065, 23.292], [7.973, 2.283, 18.138], [2.768, 5.768, 18.326], [5.612, 2.319, 23.666], [10.216, 4.219, 13.858], [0.328, 4.067, 21.715], [9.572, 7.57, 23.287], [10.333, 4.924, 15.698], [0.344, 3.991, 19.653], [3.173, 2.313, 23.721], [1.808, 5.555, 16.305], [1.75, 3.897, 18.25], [0.364, 9.322, 23.649], [4.495, 2.219, 16.254], [1.74, 9.318, 22.182], [0.33, 7.566, 21.704], [2.856, 0.57, 21.896], [3.173, 9.315, 23.707], [9.302, 7.965, 17.711], [0.194, 0.6, 19.564], [5.44, 4.093, 19.512], [6.72, 5.777, 20.026], [8.422, 5.825, 23.72], [9.576, 0.571, 23.29], [5.583, 0.577, 21.707], [1.736, 2.317, 22.195], [9.664, 5.707, 19.274], [5.612, 9.318, 23.654], [9.287, 0.566, 17.868], [6.988, 5.819, 22.192], [2.784, 9.197, 18.112], [8.104, 4.07, 21.912], [1.538, 5.825, 20.06], [3.174, 5.82, 23.718], [5.288, 7.527, 19.599], [6.991, 9.322, 22.19], [1.424, 2.224, 20.157], [8.655, 5.914, 16.072], [7.927, 9.38, 18.392], [6.768, 2.386, 19.979], [4.321, 7.564, 23.282], [1.736, 5.814, 22.194], [8.425, 9.32, 23.718], [3.045, 2.328, 17.673], [0.362, 5.822, 23.666], [6.988, 2.321, 22.197], [6.913, 4.083, 17.925], [9.445, 9.352, 19.814], [6.695, 9.38, 20.089], [4.662, 0.005, 14.661], [2.569, 8.926, 15.99], [6.709, 7.707, 18.196], [1.477, 9.359, 19.927], [4.185, 0.228, 17.693], [8.424, 2.32, 23.726], [5.612, 5.818, 23.658], [0.364, 2.317, 23.669], [2.852, 4.066, 21.909], [3.957, 7.471, 17.991], [5.578, 2.505, 13.991], [3.394, 2.085, 14.366], [1.865, 8.142, 12.616], [5.863, 0.451, 16.16], [7.951, 6.008, 18.116], [4.222, 2.3, 19.444], [5.694, 5.375, 14.579], [9.066, 8.161, 15.606], [7.21, 2.013, 16.186], [3.679, 6.956, 14.045], [10.36, 9.884, 14.756], [6.673, 0.593, 18.188], [6.938, 0.977, 12.204], [0.079, 1.305, 16.216], [2.048, 7.222, 15.22], [5.89, 3.784, 15.906], [0.152, 6.928, 14.828], [7.381, 9.494, 16.206], [1.497, 0.636, 17.946], [3.729, 9.22, 13.296]]}, "structure_after_r2SCAN": {"cell_angstrom": [10.5, 10.5, 29.0], "elements": "Si Si O O O O O Si O O Si O O O Si O O O Si O O Si Si O O O O Si O O O O Si O Si O Si O Si O O O O O Si O Si Si Si O O Si Si O O O O O O Si O O O O O Si O Si Si O Si O O O O Hf O Hf Hf Hf O O O O O O Hf Hf Hf O O O Hf Hf Hf O O O O O Hf O O O O Hf Hf O O Hf O Hf O O O Hf Hf O O O Hf Hf O O Hf O Hf Hf O Hf O Hf O O O O O O O O O O O O O O Lu O Sn Lu O O Lu O O O O O Lu Sn Lu O O O Lu", "tags": "000111010100000011001001000110110001111011011111100000000101101100010110222122122112112112122112112122221111222212121212121111222122111111112222111111111111111111111", "positions_angstrom": [[7.484, 8.54, 6.239], [7.099, 0.85, 6.227], [1.597, 6.34, 5.896], [5.223, 9.376, 11.763], [4.837, 5.53, 11.889], [7.916, 9.174, 11.239], [4.735, 9.194, 8.905], [0.364, 0.146, 13.258], [6.748, 2.186, 5.361], [10.247, 10.379, 11.774], [2.865, 2.581, 6.364], [6.34, 3.605, 7.471], [8.898, 7.745, 6.285], [1.711, 3.65, 5.927], [1.023, 4.974, 6.538], [5.766, 0.5, 7.127], [1.382, 7.495, 17.658], [10.063, 1.582, 13.703], [5.43, 6.338, 6.002], [4.28, 2.982, 5.724], [7.866, 3.151, 12.954], [6.027, 9.98, 8.377], [9.657, 0.68, 8.057], [9.835, 2.649, 11.412], [5.428, 6.012, 7.617], [2.886, 7.628, 7.853], [1.308, 4.886, 8.14], [4.318, 5.444, 13.486], [1.461, 6.309, 10.42], [9.919, 5.189, 6.346], [6.54, 0.201, 9.712], [4.168, 4.278, 17.375], [6.574, 5.019, 8.254], [10.076, 2.051, 8.852], [5.82, 3.424, 5.93], [1.551, 3.145, 10.112], [6.542, 10.106, 11.274], [3.304, 4.198, 13.601], [1.359, 7.847, 11.086], [6.456, 7.503, 5.572], [5.695, 3.011, 11.248], [9.926, 4.638, 9.735], [7.07, 8.876, 7.787], [1.971, 0.414, 13.173], [5.205, 4.466, 10.781], [6.418, 4.983, 9.826], [9.457, 2.917, 12.968], [6.476, 2.391, 12.572], [9.421, 9.465, 10.739], [3.097, 2.569, 7.963], [2.08, 8.963, 5.767], [1.762, 10.338, 6.598], [2.645, 7.499, 6.248], [8.332, 1.097, 7.247], [2.472, 10.2, 8.041], [7.482, 9.965, 5.427], [10.321, 6.966, 8.297], [2.422, 8.723, 10.192], [4.007, 6.961, 5.559], [0.419, 5.838, 9.314], [1.796, 2.274, 15.595], [2.395, 1.121, 5.843], [9.455, 10.082, 9.219], [3.898, 4.327, 9.73], [0.201, 0.15, 6.927], [9.241, 6.435, 7.176], [7.943, 5.784, 7.867], [10.406, 3.088, 10.03], [3.154, 8.936, 8.775], [10.286, 8.091, 10.699], [2.648, 3.635, 9.09], [5.884, 4.93, 5.274], [5.497, 4.002, 21.318], [5.5, 7.502, 21.312], [8.025, 0.508, 21.513], [0.046, 7.558, 19.121], [8.022, 7.506, 21.51], [4.241, 0.502, 22.896], [5.146, 0.436, 19.261], [9.49, 4.004, 22.908], [2.771, 7.499, 21.503], [9.417, 2.412, 19.201], [4.037, 9.22, 19.407], [0.25, 0.515, 21.314], [9.606, 3.211, 16.553], [4.111, 5.692, 19.479], [4.242, 4.0, 22.901], [7.9, 2.237, 17.842], [2.699, 5.735, 17.945], [5.531, 2.254, 23.276], [10.189, 4.145, 13.655], [0.246, 4.002, 21.325], [9.491, 7.505, 22.897], [10.283, 4.86, 15.484], [0.244, 3.93, 19.27], [3.091, 2.248, 23.33], [1.757, 5.547, 15.924], [1.636, 3.885, 17.846], [0.282, 9.257, 23.259], [4.367, 2.167, 15.996], [1.659, 9.253, 21.792], [0.249, 7.501, 21.314], [2.775, 0.505, 21.505], [3.092, 9.25, 23.317], [9.225, 7.902, 17.349], [0.127, 0.52, 19.21], [5.337, 4.04, 19.17], [6.631, 5.728, 19.65], [8.341, 5.76, 23.329], [9.494, 0.506, 22.899], [5.502, 0.512, 21.316], [1.655, 2.252, 21.804], [9.599, 5.639, 18.87], [5.53, 9.253, 23.263], [9.213, 0.504, 17.558], [6.907, 5.754, 21.801], [2.737, 9.131, 17.72], [8.022, 4.005, 21.522], [1.455, 5.788, 19.656], [3.092, 5.755, 23.327], [5.207, 7.468, 19.223], [6.909, 9.257, 21.8], [1.384, 2.162, 19.727], [8.564, 5.811, 15.749], [7.854, 9.322, 18.049], [6.684, 2.326, 19.623], [4.24, 7.499, 22.891], [1.654, 5.749, 21.804], [8.344, 9.256, 23.328], [2.892, 2.29, 17.381], [0.281, 5.757, 23.275], [6.907, 2.256, 21.806], [6.833, 4.021, 17.618], [9.363, 9.27, 19.463], [6.6, 9.311, 19.706], [4.63, 0.108, 14.335], [2.602, 8.876, 15.507], [6.628, 7.655, 17.809], [1.401, 9.285, 19.527], [4.178, 0.084, 17.302], [8.343, 2.255, 23.335], [5.53, 5.754, 23.268], [0.283, 2.252, 23.278], [2.771, 4.001, 21.519], [3.892, 7.412, 17.601], [5.472, 2.574, 13.763], [3.299, 2.087, 14.1], [1.687, 8.133, 12.599], [5.808, 0.433, 15.87], [7.853, 5.944, 17.782], [4.155, 2.221, 19.058], [5.59, 5.405, 14.447], [8.916, 8.046, 15.273], [7.143, 1.98, 15.874], [3.6, 6.921, 13.742], [10.316, 9.788, 14.528], [6.619, 0.539, 17.856], [6.923, 0.891, 12.182], [-0.011, 1.241, 15.95], [1.889, 7.204, 14.808], [5.761, 3.756, 15.688], [0.004, 6.836, 14.497], [7.306, 9.469, 15.857], [1.451, 0.564, 17.574], [3.644, 9.192, 13.241]]}, "run_times": ["melt and quench of 2 cells with the learned potential PET-MAD, 64 runs (165 atoms): 3,863 to 7,156 s each on 4 vCPUs (AMD EPYC).", "r²SCAN relaxation, 128 runs (165 atoms): 141 to 1,082 s each on 16 vCPUs (AMD EPYC, Intel Xeon).", "HSE06 single point, 4 runs (165 atoms): 471 to 678 s each on 16 vCPUs (AMD EPYC)."]}